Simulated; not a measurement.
{"formula": "Rb2NaIrBr6", "space_group": "P-3m1", "property": "band gap under pressure", "method": {"name": "r²SCAN+rVV10, from cells of slightly less and more volume with the shape and atoms relaxed, at 0 K", "program": "dft", "known_error": "In our tests of r²SCAN on nine mostly stiff crystals without moments, the gap's dE/d ln V was on average 1.0 eV from the measured one and its dE/dP 7 meV per GPa, though a soft crystal's error per GPa can be many times that."}, "notes": ["The slopes leave out spin–orbit coupling, which can change them.", "The remaining notes are on the crystal's structure and ground state.", "In our tests on compounds of Rh, Ir, Pd, Pt or Au with oxygen or a halogen, the gap in r²SCAN+rVV10 was typically 30 to 50% narrower than HSE06's, which may itself be too wide.", "With spin–orbit coupling a gap in r²SCAN+rVV10 is usually too narrow, so it needn't be nearer the real one than the gap without."], "values": {"gap_slope_with_pressure_meV_per_GPa": -125, "gap_slope_with_log_volume_eV": 1.41, "least_direct_gap_slope_with_log_volume_eV": 1.33, "hydrostatic_bulk_modulus_GPa": 11.3}, "structure": {"cell": {"a": 7.327, "c": 6.76}, "sites": [["Rb", "2d", "1/3", "2/3", 0.2983], ["Na", "1a", 0, 0, 0], ["Ir", "1b", 0, 0, 0.5], ["Br", "6i", 0.1627, 0.8373, 0.7116]], "relaxed_in": "r²SCAN+rVV10", "starting_structure": "a calculated one, made by putting other elements into a structure from the Materials Project or the Crystallography Open Database and relaxing it with the learned potential PET-OMat"}, "ground_state": {"method": "r²SCAN+rVV10", "program": "dft", "energy_above_hull_meV_per_atom": 7, "band_gap_eV": 1.96, "band_gap_with_spin_orbit_eV": 1.81, "magnetic_order": "none"}, "notes_on_the_results": {"notes": ["With 2% less and more volume (steps of 0.02 in ln V), and the shape and atoms relaxed, the pressure changes by +0.24 and −0.21 GPa, which is a bulk modulus of 11.3 GPa. Each 1% of volume changes a by 0.22% and c by 0.56%.", "The r²SCAN+rVV10 gap changes by −28 meV when squeezed and by +29 meV when stretched, so dE/d ln V is 1.41 eV and dE/dP is −124.6 meV per GPa.", "The least direct gap changes by −26 meV when squeezed and by +27 meV when stretched, so its dE/d ln V is 1.33 eV and its dE/dP is −117.6 meV per GPa."]}, "run_times": {"this_property": ["r²SCAN+rVV10 relaxation in a fixed cell, 7 runs (10 atoms, 150 k-points): from 6 s (4 steps) to 12 s (3 steps) on 16 vCPUs, summing to 55 s.", "r²SCAN+rVV10 single point with band energies, 3 runs (10 atoms, bands at 35 k-points): from 22 s (48 k-points) to 23 s (36 k-points) on 4 vCPUs (Intel Xeon), summing to 68 s.", "Together these used 19 vCPU-minutes."]}}